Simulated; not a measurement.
{"formula": "C14H16CuN6S2", "space_group": "Cmc2_1", "property": "surface energy and band edges", "of": {"face": "(1 1 1)", "terminations": ["H (out of CH), with H (out of CH2) at 0.54 Å, C (out of CHN) at 0.86 Å, H (out of 3 H) at 1.17 Å, 2 H (out of C2H3NS) at 1.51 Å, H (out of HN) at 1.67 Å, HN at 1.93 Å, C2H2S (out of C3H2S) at 2.20 Å, CHS (out of C2HS) at 2.56 Å, C (out of CH) at 2.85 Å, CH at 3.25 Å, C at 3.38 Å, CN (out of CHN) at 3.54 Å and C2H2N at 3.82 Å beneath it as cut", "H (out of CHN), with H (out of CH) at 0.64 Å, H at 0.79 Å, C (out of C2HS) at 1.04 Å, C (out of C3H2S) at 1.39 Å, N (out of HN) at 1.75 Å, C2HNS (out of C2H3NS) at 2.04 Å, 2 H (out of 3 H) at 2.24 Å, HN (out of CHN) at 2.65 Å, CH at 2.78 Å, CH (out of CH2) at 2.96 Å, CuC2 at 3.18 Å, CH2N at 3.38 Å, C (out of CH) at 3.54 Å and C2H at 3.65 Å beneath it as cut"]}, "method": {"name": "r²SCAN+rVV10 on a slab", "program": "dft"}, "notes": ["The cut isn't flat, but goes round some atoms.", "The slab's two sides differ, so its energy and stress are their means, and any pair of numbers is in the order of the terminations.", "The slab is bare and stoichiometric. A learned potential (PET-OMat) chose its cut.", "The remaining notes are on the crystal's structure and ground state.", "Without a U, the gap in r²SCAN+rVV10 of a compound with moments on an open d shell can be several times too narrow.", "r²SCAN+rVV10 can choose the wrong magnetic order, or give one to a crystal that really has none."], "caution": "Some of these results are doubtful; see the notes after them.", "structure": {"cell": {"a": 17.821, "b": 14.154, "c": 6.515}, "sites": [["Cu", "4a", 0, 0.1286, 0.0018], ["C", "4a", 0, 0.0816, 0.4944], ["C", "4a", 0, 0.3297, 0.8147], ["C", "8b", 0.12, 0.3597, 0.2045], ["C", "8b", 0.1449, 0.1603, 0.8036], ["C", "8b", 0.157, 0.0864, 0.1169], ["C", "8b", 0.2211, 0.1578, 0.7696], ["C", "8b", 0.2337, 0.083, 0.0989], ["C", "8b", 0.2314, 0.3826, 0.419], ["N", "4a", 0, -0.006, 0.0701], ["N", "4a", 0, 0.258, 0.9049], ["N", "8b", 0.1121, 0.1244, 0.9722], ["N", "8b", 0.1571, 0.3905, 0.3899], ["H", "8b", 0.0605, 0.3737, 0.2212], ["H", "8b", 0.1078, 0.1917, 0.6909], ["H", "8b", 0.1275, 0.2842, 0.1771], ["H", "8b", 0.1238, 0.413, 0.5064], ["H", "8b", 0.1289, 0.0577, 0.2508], ["H", "8b", 0.1404, 0.3988, 0.0702], ["H", "8b", 0.2329, 0.4482, 0.7204], ["H", "8b", 0.2432, 0.1868, 0.6283], ["S", "4a", 0, 0.186, 0.3944], ["S", "4a", 0, 0.4294, 0.6918]], "relaxed_in": "r²SCAN+rVV10", "starting_structure": "a measured one from the Crystallography Open Database", "slab": {"atoms": 234, "thickness_A": 16.8, "surface_cell": {"a": 11.38, "b": 13.11, "gamma": 78.7}}}, "values": {"mean_surface_energy_J_per_m2": null, "ionisation_energy_eV": null, "electron_affinity_eV": null}, "ground_state": {"method": "r²SCAN+rVV10", "program": "dft", "energy_above_hull_meV_per_atom": 197, "magnetic_order": "ferromagnetic", "kind_of_order_is_decided_in_this_method": false}, "notes_on_the_results": {"notes": ["As cut, the slab has an electric field inside, from a polar cut or from charge that passes between its sides, and it wasn't relaxed. Another termination of this face needn't have one. Such a field tilts a slab's levels, and makes its energy depend on its thickness. So its figures are unreliable, and none is given as a value.", "The cut breaks 0.7 Cu–S (2.68 Å) bonds per nm², besides 1.4 H···S (2.53 Å) hydrogen bonds, for the two new faces together.", "The remaining notes are on the crystal's structure and ground state.", "The magnetic order is undecided, since the lowest states are too close to rank with confidence."], "on_the_method": {"known_error": "None applies, since it gives no value."}}, "run_times": {"this_property": ["The learned potential PET-OMat, first guess at the structure, which DFT may not use (78 atoms): 51 s on 4 vCPUs (AMD EPYC).", "The learned potential PET-OMat, screening and relaxations of candidate slabs, 7 runs: from 12 s (at most 96 atoms) to 14 min (at most 200 atoms, 1 face) on 16 vCPUs, summing to 41 min.", "r²SCAN+rVV10 single point, 16 runs (spin-polarised): from 24 s (78 atoms, 4 k-points, cell with vacuum) to 9.4 min (234 atoms, 10 k-points, cell with vacuum) on 16 vCPUs, summing to 27 min.", "r²SCAN+rVV10 relaxation in a fixed cell, 6 runs (spin-polarised, cell with vacuum): from 1.7 min (78 atoms, 6 k-points, 12 steps) to 14 min (234 atoms, 8 k-points, 18 steps) on 16 vCPUs, summing to 28 min.", "r²SCAN+rVV10 single point with band energies, 4 runs (spin-polarised): from 18 s (78 atoms, 12 k-points, bands at 1 k-point) to 8.4 min (234 atoms, 10 k-points, bands at 14 k-points, cell with vacuum) on 16 vCPUs, summing to 19 min.", "HSE06 single point with band energies (78 atoms, 12 k-points, bands at 1 k-point, spin-polarised): 68 s on 32 vCPUs (AMD EPYC).", "HSE06 single point, 3 runs (spin-polarised, cell with vacuum): from 2.5 min (78 atoms, 4 k-points) to 7.6 min (156 atoms, 3 k-points) on 16 vCPUs (AMD EPYC), summing to 13 min.", "Together these used 35 vCPU-hours.", "These runs were for 5 cuts of its faces together."]}}